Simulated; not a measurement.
{"formula": "CrWO3", "space_group": "P2_1/c", "property": "band gap", "method": {"name": "HSE06, without phonons or spin–orbit coupling", "program": "dft", "known_error": "In our tests on 44 magnetic insulators of 3d metals, HSE06 missed the measured gap, mostly an edge of absorption, by 0.7 eV on average, and was usually too wide."}, "notes": ["Whether the gap is direct is judged in the zone of the magnetic cell, which is twice as large as the crystal's primitive cell and folds its bands.", "Spin–orbit coupling, which is left out, may change this gap.", "An atomic sphere holds only a third to three quarters of a 4d or 5d ion's spin.", "The remaining notes are on the crystal's structure and ground state.", "The gap in r²SCAN+U may be too narrow, but a U on Mo or W can also open a gap in a crystal that is really a metal.", "The magnetic orders were compared without spin–orbit coupling, which is strong on W, and can change which is lowest.", "r²SCAN+U can choose the wrong magnetic order, or give one to a crystal that really has none."], "caution": "Some of these results are doubtful; see the notes after them.", "structure": {"cell": {"a": 5.696, "b": 5.308, "c": 7.491, "beta": 97.8}, "sites": [["Cr", "4e", 0.1031, 0.2483, 0.0734], ["W", "4e", 0.283, 0.7411, 0.2625], ["O", "4e", 0.0685, 0.0749, 0.3329], ["O", "4e", 0.2246, 0.579, 0.5112], ["O", "4e", 0.3951, 0.091, 0.6663]], "relaxed_in": "r²SCAN+U (U = 1 eV on Cr and 3 eV on W)", "starting_structure": "a calculated one from the Open Quantum Materials Database"}, "values": {"band_gap_eV": 1.29, "gap_type": "indirect", "least_direct_gap_eV": 1.36, "band_gap_with_spin_orbit_eV": null, "sizes_of_the_largest_moments_within_atomic_spheres_μB": {"Cr": 2.36, "W": 1.25}}, "ground_state": {"method": "r²SCAN+U", "program": "dft", "energy_above_hull_meV_per_atom": 266, "band_gap_eV": 0.85, "band_gap_with_spin_orbit_eV": 0.83, "magnetic_order": "antiferromagnetic"}, "notes_on_the_results": {"notes": ["HSE06 can hold up moments and open a false gap in a compound of a 4d or 5d metal that is really a metal, as many ruthenates and molybdates are.", "HSE06 with spin–orbit coupling isn't set up here for magnets. The change that the coupling makes in r²SCAN+U would leave a gap of 1.27 eV, but what it does to this partly filled shell there needn't hold in HSE06.", "The remaining notes are on the crystal's structure and ground state.", "The crystal's relaxation began in space group R-3c with 10 atoms in the primitive cell, and didn't keep that symmetry.", "The lowest calculated mixture of competing phases rests on the fitted energy of W, with which that metal's compounds are usually off by 0.1 eV for each of its atoms, and seldom by over 0.3. Alloys and other metal-rich compounds of W are left out in r²SCAN+U, and one of them might lower the mixture.", "Against the structure on which the magnetic orders were first compared, the lowest one's relaxation strains the crystal by up to 6.2% and shifts atoms by up to 1.07 Å."]}, "run_times": {"this_property": ["HSE06 single point with band energies (40 atoms, 18 k-points, bands at 8 k-points, spin-polarised): 68 s on 32 vCPUs (AMD EPYC).", "PBEsol+U single point (40 atoms, 9 k-points, spin-polarised): 11 s on 4 vCPUs (AMD EPYC).", "HSE06 single point (40 atoms, 18 k-points, spin-polarised): 7.8 min on 16 vCPUs (AMD EPYC).", "Together these used 2.7 vCPU-hours."]}}